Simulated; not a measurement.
{"formula": "Rh2PdGe2", "space_group": "P4/mbm", "property": "band gap", "method": {"name": "HSE06, without phonons or spin–orbit coupling", "program": "dft", "known_error": "In our tests HSE06 closed several narrow gaps, of up to 0.3 eV, and an optical one of 0.75 eV. A zero can also be false where the real crystal has a lower symmetry."}, "values": {"band_gap_eV": 0.0}, "structure": {"cell": {"a": 7.1, "c": 2.868}, "sites": [["Rh", "4g", 0.1421, 0.6421, 0], ["Pd", "2b", 0, 0, 0.5], ["Ge", "4h", 0.3449, 0.8449, 0.5]], "relaxed_in": "r²SCAN", "starting_structure": "a calculated one from the Alexandria database"}, "ground_state": {"method": "r²SCAN", "program": "dft", "energy_above_hull_meV_per_atom": 79, "band_gap_eV": 0.0, "magnetic_order": "none"}, "run_times": {"this_property": ["HSE06 single point with band energies (10 atoms, 108 k-points, bands at 10 k-points): 29 s on 16 vCPUs (AMD EPYC)."]}}